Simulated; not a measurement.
{"formula": "NaTl3Be2F8", "space_group": "P-3m1", "property": "band gap", "method": {"name": "HSE06, without phonons or spin–orbit coupling, but for the values that name the coupling", "program": "dft", "known_error": "In our tests on ten halides of Tl or Pb, HSE06 without spin–orbit coupling missed the measured gap by 0.3 eV on average, either way."}, "notes": ["HSE06's band edges were sought on its k-mesh, at points where the ground state's bands lie at or near their edges, and where its own levels pointed to a narrower gap. So a place that symmetry doesn't fix is usually taken from those bands, and is only rough.", "The change that spin–orbit coupling makes to the gap is from HSE06 made self-consistent with it.", "In our tests on five halides of Tl or Pb, HSE06's gap with the coupling was 0.4 to 1.0 eV narrower than the measured one.", "Coordinates of k are in the reciprocal axes of the conventional cell."], "structure": {"cell": {"a": 5.724, "c": 7.459}, "sites": [["Na", "1a", 0, 0, 0], ["Tl", "1b", 0, 0, 0.5], ["Tl", "2d", "1/3", "2/3", 0.1864], ["Be", "2d", "1/3", "2/3", 0.7388], ["F", "2d", "1/3", "2/3", 0.5344], ["F", "6i", 0.1851, 0.8149, 0.8128]], "relaxed_in": "r²SCAN", "starting_structure": "a calculated one from the Materials Project"}, "values": {"band_gap_eV": 5.26, "gap_type": "indirect", "valence_top_at": "near k = (0.34, 0.31, 0.5)", "conduction_bottom_at": "L", "least_direct_gap_eV": 5.33, "least_direct_gap_at": "L", "band_gap_with_spin_orbit_eV": 5.05, "least_direct_gap_with_spin_orbit_eV": 5.12}, "ground_state": {"method": "r²SCAN", "program": "dft", "energy_above_hull_meV_per_atom": 0, "band_gap_eV": 4.56, "band_gap_with_spin_orbit_eV": 4.34, "magnetic_order": "none"}, "run_times": {"this_property": ["HSE06 single point with band energies, 2 runs (14 atoms): 7 s (18 k-points, bands at 2 k-points) and 13 s (36 k-points, bands at 3 k-points) on 16 vCPUs (AMD EPYC).", "HSE06+SOC single point with band energies (14 atoms, 18 k-points, bands at 2 k-points): 45 s on 16 vCPUs (AMD EPYC).", "Together these used 17 vCPU-minutes."]}}